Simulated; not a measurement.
{"formula": "YPd3S4", "space_group": "Pm-3n", "property": "optical response and colour of a metal", "method": {"name": "r²SCAN", "program": "dft", "known_error": "In our tests on 21 metals, its reflectance near 633 nm missed the measured one by 4 percentage points in the median, but by 19 to 28 in copper, TiN and AuAl₂, and in an earlier test by 38 in VN."}, "notes": ["The spectrum is that of independent particles, without local fields or spin–orbit coupling. The free electrons' damping isn't calculated, but taken as 0.1 eV. The transitions between bands are smeared by 0.1 eV, and their lifetimes, which would smooth peaks and dips, are left out.", "A reflectance is a flat surface's at normal incidence, and the colour is that of its mirror reflection in daylight. They and ε are means over polarisations. The film is free-standing and has that mean ε, and the sunlight is AM1.5G. The sphere is far smaller than the wavelength, and a value for a range is a mean over photon energy.", "The lowest plasmon is taken as the first energy at which ε₁ rises through zero with an ε₂ under 2, or under 5 if that zero is sharp. The strongest peak of energy loss can lie far higher. Over 8 eV ε₁ often grazes zero, so the plasmon can be many eV wide, and another zero could have counted. Its energy hasn't been tested against measurement."], "values": {"unscreened_plasma_energy_of_free_electrons_eV": 2.53, "lowest_plasmon_eV": 19.57, "interband_onset_eV": null, "reflectance_percent": {"450 nm": 38, "550 nm": 38, "633 nm": 43, "650 nm": 42}, "permittivity_at_633_nm": {"ε1": 12, "ε2": 14}, "interband_ε2": {"0.5 eV": 23, "0.75 eV": 7.9, "1 eV": 2.4, "1.25 eV": 4.7, "1.5 eV": 6.0, "2 eV": 15, "3 eV": 9.7, "5 eV": 7.5}, "colour_CIELAB": {"L*": 69, "a*": 4, "b*": 2, "C*": 5}, "sunlight_absorbed_by_an_opaque_piece_percent": 62, "daylight_through_a_10_nm_film_percent": 35, "absorption_of_a_small_sphere_in_water_um2_per_um3": {"400 to 700 nm": 14, "700 to 1350 nm": 4.6}, "mean_interband_ε2_from_800_to_2500_nm": 7.4}, "structure": {"cell": {"a": 6.672}, "sites": [["Y", "2a", 0, 0, 0], ["Pd", "6c", 0.25, 0, 0.5], ["S", "8e", 0.25, 0.25, 0.25]], "relaxed_in": "r²SCAN", "starting_structure": "a calculated one from the Materials Project"}, "ground_state": {"method": "r²SCAN", "program": "dft", "energy_above_hull_meV_per_atom": 4, "magnetic_order": "none"}, "notes_on_the_results": {"notes": ["The mean ε₁ first rises through zero at 0.93 eV, but with an ε₂ of 3.9 that is too damped to count as a plasmon. With such a loss a zero counts only if its width is under a fifth of its energy, and this one's width is 0.20 eV, which depends on the assumed damping. The lowest zero that is sharp, or has little loss, is the plasmon at 19.57 eV.", "Up to 8 eV, the mean ε₂ of the transitions between bands has local peaks of 15 at 2.0 eV and 10 at 4.4 eV. It is already over 1 at 0.3 eV, the lowest energy that is looked at, so no onset is given. A clear window, in which it stays under 1 just above the plasmon, is looked for only where the plasmon lies under 5 eV.", "Between 0.5 and 5 eV, a small sphere of it in water absorbs with its most prominent peak at 0.88 eV, where its cross-section for each volume is 18 μm² per μm³ and ε is −2.1 + 4.8i. By 5 eV that cross-section has risen further, to 50. The sphere's plasmon needs ε₁ near −3.5 and a small ε₂."]}, "run_times": {"this_property": ["r²SCAN single point with independent-particle optics (16 atoms, 256 k-points, 127 empty bands): 37 min on 4 vCPUs (AMD EPYC)."]}}